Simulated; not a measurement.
{"title": "The residual resistivity of amorphous Ni60Al15C25", "composition, at.%": {"Ni": 60.0, "Al": 15.0, "C": 25.0}, "series": ["The residual resistivity of amorphous Ni–Al–C with Ni:Al about 4:1", "The residual resistivity of amorphous Ni–Al–C with about 25 at.% C"], "method": "The Kubo–Greenwood formula, summed by our own script on the levels and velocities of plane-wave PAW DFT in VASP 6.6.1, in PBEsol, r²SCAN and LDA, all on structures that PBEsol relaxed at 520 eV on 2×2×2 k-points. Each method has one self-consistent run on each cell, on 8 other inequivalent k-points, at 400 eV, with a Gaussian smearing of 0.1 eV and the PBE PAW datasets C, Al and Ni. The moments are collinear and began parallel, but were free to turn over, and no other magnetic order was tried. Each spin's resistivity is fitted alone, and the two are combined in parallel, as if no spin flipped. PBEsol comes first, since r²SCAN tends to overestimate metals' moments. Since weak moments are easily lost, each run's charge first settled without spin, and moments of 0.4 μB on each Ni then had 20 steps of plain mixing, before Pulay's. The atoms' relaxation lacked that care, and may have had smaller moments or none. A periodic cell conducts perfectly by itself, so each one's conductivity, as a mean over directions, was summed with an added scattering rate η of 0.1 to 0.5 eV (a Lorentzian's half width), and fitted to 1/(ρ + aη) + cη. The result is the cells' mean ρ, and the extrapolation is our own. The atoms are at rest, so it leaves out phonons, as well as grain boundaries, surfaces, spin–orbit coupling and localisation beyond the cell.", "structures found by": "Three glasses of 140 atoms in a cube were quenched on the learned potential PET-MAD-XS, which has no spin, with every mass set to 40 u. Each random packing was held at 4200 K for 4 ps, cooled to 1260 K at a fixed volume, in 20 ps, and then further at zero pressure. The learned potential PET-MAD relaxed its atoms, and PBEsol then relaxed those and its volume. That is a far faster quench than any real one, and a deposited film may be less dense, differently ordered, partly crystalline or of several phases.", "our tests": "We haven't tested the size of the glass's cell, or the speed of its quench.", "lab check": "This method missed its lab check on glasses. r²SCAN (or PBEsol, for one with moments) was off by a factor of 1.5 on average, where our limit for passing is 1.35, against the measured resistivities of 14 amorphous alloys of transition metals with Si, Al or N. It was too low for 12 of them, and sevenfold too low for the richest in Si. It also put two of Ti with Si in the wrong order, among three pairs that differ only in composition. All were of two elements, only one had N, and none had Cu, Ru, Rh, Ir, B, C, O or two transition metals.", "results": {"PBEsol": {"the residual resistivity, in µΩ·cm": 188, "the same from each cell alone, µΩ·cm": [197, 178, 189], "the same from η of 0.2 to 0.6 eV, µΩ·cm": 187, "the same for each spin alone, along the starting moments and against them, as a mean over the cells with spin, µΩ·cm": [380, 380], "states at the Fermi level, per eV and atom": 0.43, "mean and largest size of an atom's moment, μB": [0.0, 0.0], "each cell's net moment and the sum of its atoms' moments' sizes, μB": [[0.0, 0.0], [0.0, 0.0], [0.0, 0.0]]}, "r²SCAN": {"the residual resistivity, in µΩ·cm": 191, "the same from each cell alone, µΩ·cm": [202, 181, 191], "the same from η of 0.2 to 0.6 eV, µΩ·cm": 190, "the same for each spin alone, along the starting moments and against them, as a mean over the cells with spin, µΩ·cm": [380, 380], "states at the Fermi level, per eV and atom": 0.4, "mean and largest size of an atom's moment, μB": [0.0, 0.0], "each cell's net moment and the sum of its atoms' moments' sizes, μB": [[0.0, 0.0], [0.0, 0.0], [0.0, 0.0]]}, "LDA": {"the residual resistivity, in µΩ·cm": 187, "the same from each cell alone, µΩ·cm": [196, 177, 188], "the same from η of 0.2 to 0.6 eV, µΩ·cm": 186, "the same for each spin alone, along the starting moments and against them, as a mean over the cells with spin, µΩ·cm": [370, 370], "states at the Fermi level, per eV and atom": 0.43, "mean and largest size of an atom's moment, μB": [0.0, 0.0], "each cell's net moment and the sum of its atoms' moments' sizes, μB": [[0.0, 0.0], [0.0, 0.0], [0.0, 0.0]]}}, "the methods' range, as % of their mean": 2, "each element's rough share of the states at the Fermi level within the atoms' spheres, in PBEsol, %": {"Ni": 90, "Al": 2, "C": 8}, "the relaxed cells, in PBEsol": {"density, g/cm³": 6.99, "shortest and typical distance from an atom of the first element to the nearest of the second, Å": {"Al–Al": [2.58, 2.84], "Al–C": [2.03, 2.61], "Al–Ni": [2.27, 2.38], "C–C": [1.36, 1.43], "C–Ni": [1.81, 1.88], "Ni–Ni": [2.24, 2.43]}}, "the first cell": {"vectors, Å": [[11.194, 0.0, 0.0], [0.0, 11.194, 0.0], [0.0, 0.0, 11.194]], "atoms, Å": [["C", 6.94, 7.92, 1.95], ["C", 0.31, 0.68, 8.92], ["C", 5.25, 0.52, 10.56], ["C", 5.42, 10.0, 5.57], ["C", 4.39, 8.77, 10.95], ["C", 1.39, 3.28, 7.22], ["C", 10.48, 10.92, 2.23], ["C", 7.19, 11.02, 7.4], ["C", 1.97, 9.33, 6.73], ["C", 4.08, 6.96, 4.02], ["C", 7.95, 2.11, 1.57], ["C", 7.44, 8.68, 3.01], ["C", 2.43, 0.91, 0.54], ["C", 7.73, 5.87, 8.32], ["C", 3.56, 8.91, 9.81], ["C", 2.83, 3.91, 3.97], ["C", 3.87, 8.21, 3.44], ["C", 10.21, 3.59, 9.93], ["C", 2.61, 10.87, 3.86], ["C", 5.65, 3.67, 3.09], ["C", 9.49, 4.95, 5.37], ["C", 9.2, 1.87, 6.63], ["C", 6.59, 6.38, 5.4], ["C", 6.73, 4.49, 2.85], ["C", 0.11, 8.85, 9.23], ["C", 2.26, 3.98, 2.69], ["C", 0.48, 6.41, 6.45], ["C", 0.76, 5.85, 0.78], ["C", 5.18, 4.17, 7.81], ["C", 1.61, 6.18, 10.87], ["C", 4.47, 4.69, 8.9], ["C", 8.36, 5.08, 0.32], ["C", 9.67, 7.84, 0.33], ["C", 7.05, 6.53, 9.37], ["C", 8.6, 2.29, 2.83], ["Al", 0.34, 5.97, 9.17], ["Al", 8.2, 9.79, 10.99], ["Al", 10.57, 2.56, 1.61], ["Al", 10.64, 8.96, 3.55], ["Al", 6.32, 2.52, 9.8], ["Al", 3.92, 6.1, 7.28], ["Al", 2.33, 2.93, 10.47], ["Al", 6.14, 10.18, 2.15], ["Al", 6.9, 2.68, 4.79], ["Al", 8.7, 0.96, 9.81], ["Al", 1.7, 9.19, 1.17], ["Al", 4.88, 8.63, 8.29], ["Al", 1.24, 6.89, 4.34], ["Al", 9.84, 5.92, 3.33], ["Al", 5.08, 1.47, 2.78], ["Al", 3.05, 10.54, 8.26], ["Al", 0.66, 2.46, 4.01], ["Al", 4.78, 5.64, 1.03], ["Al", 8.71, 7.95, 7.34], ["Al", 3.62, 1.4, 6.37], ["Al", 10.76, 0.14, 5.57], ["Ni", 7.16, 4.09, 8.16], ["Ni", 11.06, 7.8, 7.69], ["Ni", 1.74, 9.35, 9.96], ["Ni", 5.24, 11.06, 7.25], ["Ni", 6.55, 0.05, 9.25], ["Ni", 9.36, 3.02, 8.43], ["Ni", 0.31, 7.68, 10.9], ["Ni", 0.44, 9.0, 5.65], ["Ni", 9.59, 8.26, 9.63], ["Ni", 3.13, 7.27, 11.09], ["Ni", 1.42, 1.42, 7.54], ["Ni", 5.81, 9.97, 11.07], ["Ni", 10.63, 10.54, 9.93], ["Ni", 8.53, 4.23, 2.01], ["Ni", 5.48, 5.71, 3.87], ["Ni", 6.31, 3.19, 1.12], ["Ni", 10.14, 7.01, 5.47], ["Ni", 2.23, 3.23, 5.61], ["Ni", 6.76, 4.93, 10.6], ["Ni", 7.04, 6.06, 1.84], ["Ni", 3.2, 5.57, 4.95], ["Ni", 9.28, 0.63, 0.96], ["Ni", 8.62, 3.07, 11.07], ["Ni", 0.44, 7.24, 2.13], ["Ni", 9.99, 5.95, 0.79], ["Ni", 9.64, 3.44, 4.02], ["Ni", 8.13, 5.87, 6.49], ["Ni", 6.89, 9.89, 4.38], ["Ni", 4.25, 1.3, 9.12], ["Ni", 3.56, 10.69, 10.94], ["Ni", 1.98, 10.89, 5.63], ["Ni", 2.48, 4.89, 0.97], ["Ni", 8.54, 3.5, 6.21], ["Ni", 4.1, 8.95, 1.67], ["Ni", 9.84, 1.02, 3.46], ["Ni", 4.34, 10.0, 3.95], ["Ni", 9.14, 5.14, 9.64], ["Ni", 6.81, 9.33, 6.75], ["Ni", 7.35, 0.86, 3.22], ["Ni", 0.2, 4.87, 5.08], ["Ni", 8.74, 10.13, 2.75], ["Ni", 4.53, 3.25, 4.61], ["Ni", 4.24, 1.67, 0.46], ["Ni", 10.87, 1.85, 10.33], ["Ni", 2.08, 7.46, 6.55], ["Ni", 0.68, 10.19, 7.85], ["Ni", 10.91, 2.73, 6.29], ["Ni", 7.02, 8.42, 9.3], ["Ni", 8.56, 10.16, 8.3], ["Ni", 10.09, 0.75, 7.77], ["Ni", 5.58, 0.7, 5.01], ["Ni", 3.15, 3.3, 8.08], ["Ni", 2.09, 9.06, 3.51], ["Ni", 9.19, 9.44, 5.46], ["Ni", 1.82, 2.39, 1.67], ["Ni", 5.44, 7.9, 5.13], ["Ni", 5.83, 7.71, 0.49], ["Ni", 5.1, 6.43, 9.58], ["Ni", 6.22, 6.92, 7.31], ["Ni", 2.7, 5.3, 9.54], ["Ni", 10.31, 5.21, 7.26], ["Ni", 8.06, 6.95, 10.99], ["Ni", 3.79, 9.27, 6.31], ["Ni", 0.6, 3.58, 8.82], ["Ni", 7.6, 1.6, 7.7], ["Ni", 1.84, 0.68, 9.91], ["Ni", 2.88, 6.82, 2.47], ["Ni", 0.24, 4.12, 11.19], ["Ni", 1.66, 5.14, 7.18], ["Ni", 8.96, 7.77, 2.1], ["Ni", 4.06, 3.53, 2.11], ["Ni", 10.39, 9.47, 0.98], ["Ni", 5.83, 4.78, 6.15], ["Ni", 7.78, 5.07, 4.34], ["Ni", 4.5, 3.91, 10.6], ["Ni", 6.86, 0.88, 0.51], ["Ni", 2.92, 1.49, 4.04], ["Ni", 8.21, 0.44, 5.75], ["Ni", 0.82, 0.01, 3.4], ["Ni", 7.87, 7.57, 4.55], ["Ni", 5.5, 2.5, 7.08], ["Ni", 0.65, 0.29, 0.92], ["Ni", 0.47, 4.62, 2.41], ["Ni", 3.08, 0.04, 2.09]]}, "notes_on_the_results": {"doubts": ["Up to 22 of a cell's light atoms ended within 1.6 Å of another, and so are bonded to each other."]}, "run_times": ["melting and quenching, on the learned potential PET-MAD-XS, 3 runs (140 atoms): 1,760 to 1,769 s each on 4 vCPUs (AMD EPYC).", "relaxations with the learned potential PET-MAD, and not DFT, 3 runs (140 atoms): 23 to 35 s each on 4 vCPUs (AMD EPYC).", "PBEsol test for moments, in VASP, 3 runs (140 atoms): 435 to 864 s each on 32 vCPUs (AMD EPYC).", "PBEsol relaxation, in VASP, 7 runs (140 atoms): 467 to 1,977 s each on 32 vCPUs (AMD EPYC, Intel Xeon).", "r²SCAN single point with optical matrix elements, in VASP, 3 runs (140 atoms): 2,294 to 3,465 s each on 32 vCPUs (AMD EPYC, Intel Xeon).", "PBEsol single point with optical matrix elements, in VASP, 3 runs (140 atoms): 2,135 to 2,743 s each on 32 vCPUs (AMD EPYC, Intel Xeon).", "LDA single point with optical matrix elements, in VASP, 3 runs (140 atoms): 1,719 to 2,767 s each on 32 vCPUs (AMD EPYC)."]}